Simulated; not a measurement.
{"material": "amorphous GeO₂", "defect": "interstitial Na", "method": "These results are calculated by density functional theory, in the hybrid HSE06 unless a key names another functional. The film is modelled by 6 periodic cells, with no surface, which were chosen from 11 for a low energy and a wide gap. First the learned potential PET-MAD-S 1.6 quenched them from the melt at about 60 K/ps, with springs to keep hot anions from pairing. r²SCAN then aged each by keeping whichever of over 100 local disturbances lowered it, and r²SCAN+rVV10 relaxed it to zero stress. Plain r²SCAN then relaxed its atoms once more. Each site is a random hollow of a cell. The film only relaxes about the defect, and isn't melted or annealed with it, so an impurity that was there during growth may be bonded otherwise. The search can move the defect by a bond or more, and to another place at each charge. Our plane-wave PAW DFT code relaxed each charge at fixed volume and spin, first in r²SCAN (500 eV) from distorted starts and from the neighbouring charges' structures, and then in HSE06 (450 eV) from the best of those, at the k-point (¼, ¼, ¼), with Γ too for the band edges. Spin–orbit coupling and zero-point motion are left out. Charged cells have Kumagai and Oba's correction, and vertical levels that of Gake et al., both in our own code, with the film's dielectric constants from perturbation theory in r²SCAN, at Γ in one to three of its cells.", "known_error": "In our tests, mostly on vacancies, H and main-group guests in oxides and nitrides, a site's thermodynamic level in HSE06 moved by 0.05 eV in VASP at the same structures (root mean square), by 0.2 in a cell four times as large, and by 0.2 with 60% more starts, which moved a mean of six sites by 0.1. Most hardly moved, and a few by 1 eV or more. Those starts moved HSE06's vertical levels by 0.4 eV, and formation energies in both HSE06 and r²SCAN by 0.2, apart from two sites in Si₃N₄. Where we compared them, HSE06's gaps of such cells lay from about 1.5 eV under measured ones (SiO₂ and AlN) to about 1 over (Nb₂O₅), so whether a level near an edge is in a real film's gap isn't settled.", "check_against_measurements": "In HSE06, eleven vertical levels in amorphous oxides were 0.9 eV from measured absorption, photoemission and detrapping energies (root mean square), which misses our bar of 0.6, though an absorption also has the attraction that these leave out. The error in a change was 1.2 eV, against 2.1 for predicting none. HSE06's thermodynamic levels in two silicate glasses failed against redox potentials in melts: under 80% of pairs were in order, and changes were worse than predicting none. A melt compensates each charge and these cells don't, and the errors follow the defect's charge, by about 1 eV for each unit.", "definitions": "A level is the Fermi level at which two relaxed charges are equal in energy, whatever barrier lies between them. A vertical level keeps the atoms of its first charge, and has no attraction between electron and hole. Each method's edges are its own highest filled and lowest empty levels of the same cell with nothing added. They can be tail states, and they and the film's own traps can lie on the miscoordinated atoms that a fast quench leaves. U is the level at which a charge gains an electron less that at which it loses one. It is given only at sites where every carrier is on or beside the defect, and the spin on the Na changes in both steps with no bond between anions made or broken, so its mean needn't be the difference of the mean levels. A carrier counts as spread if under about half of it lies in a sphere of 15 atoms' volume. So small a cell can't hold a shallow, hydrogen-like state. A state with no unpaired electron is spin-restricted. Each method has its own state of each charge, which is the lowest that it found, except that one with a spread carrier has to be 0.7 eV lower to count, and one with a carrier trapped elsewhere 0.5 eV. Charges that weren't tried can be lower, as the film itself can trap further carriers. A bond is any contact within 0.45 Å of the covalent radii's sum that no third atom bridges at over 80°. Formation energies have the Fermi level at the method's own valence edge, and exchange atoms with bcc Na. They leave out what the glass itself gained, where undoing the defect shows a gain. If the Na held all the change, its formal valence would be the charge. An atom's spin or share is that in its Voronoi cell.", "charges_tried": ["+1", "0"], "site": "4 of 6", "place_angstrom": [3.49, 3.22, 8.72], "the_host_cells_atoms_by_number_of_bonds_in_r2scan": {"Ge": {"4": 35, "5": 1}, "O": {"2": 71, "3": 1}}, "structure_before_relaxing_made_from_the_r2scan_host": {"lattice_angstrom": [[11.869, 0.055, -0.05], [0.055, 12.059, -0.165], [-0.05, -0.165, 12.231]], "positions_angstrom": {"Ge1": [2.55, 2.88, 2.69], "Ge2": [0.16, 8.13, 9.55], "Ge3": [2.22, 9.86, 6.77], "Ge4": [2.23, 8.12, 4.3], "Ge5": [9.19, 2.96, 6.04], "Ge6": [11.21, 7.44, 3.66], "Ge7": [11.16, 3.97, 8.07], "Ge8": [5.9, 1.23, 11.0], "Ge9": [8.82, 8.25, 9.52], "Ge10": [4.68, 5.85, 8.45], "Ge11": [6.89, 10.37, 10.67], "Ge12": [6.5, 4.24, 6.69], "Ge13": [1.86, 4.73, -0.04], "Ge14": [11.54, 9.73, 1.49], "Ge15": [11.7, 7.22, 0.14], "Ge16": [7.9, 3.45, 0.23], "Ge17": [6.11, 8.48, 0.77], "Ge18": [5.13, 2.55, 4.39], "Ge19": [2.1, 11.96, 1.6], "Ge20": [2.7, 9.53, 9.87], "Ge21": [6.92, 7.27, 6.94], "Ge22": [1.34, 5.29, 4.46], "Ge23": [8.05, 2.07, 3.3], "Ge24": [4.08, 11.91, 5.46], "Ge25": [1.48, 6.04, 7.77], "Ge26": [4.33, 10.14, 2.8], "Ge27": [8.66, 8.74, 4.87], "Ge28": [9.0, 0.45, 7.82], "Ge29": [9.6, 11.22, 3.54], "Ge30": [2.97, 0.39, 11.22], "Ge31": [4.07, 6.73, 11.26], "Ge32": [6.05, 11.85, 8.08], "Ge33": [10.84, 10.35, 6.32], "Ge34": [8.56, 6.64, -0.04], "Ge35": [0.94, 2.29, 9.94], "Ge36": [9.85, 2.2, 10.27], "O37": [4.37, 1.22, 11.84], "O38": [3.28, 5.21, 11.53], "O39": [9.49, 7.68, 3.72], "O40": [2.87, 8.48, 5.87], "O41": [5.21, 7.05, 7.27], "O42": [9.08, 0.69, 3.06], "O43": [11.48, 9.03, -0.09], "O44": [8.48, 9.67, 10.5], "O45": [2.34, 1.27, 9.86], "O46": [1.59, 5.37, 6.18], "O47": [4.82, 11.51, 6.96], "O48": [8.25, 10.3, 4.19], "O49": [10.06, 11.11, 7.69], "O50": [2.01, 1.22, 2.9], "O51": [0.86, 10.82, 2.06], "O52": [10.17, 6.46, 0.57], "O53": [7.54, 5.65, 6.63], "O54": [7.71, 5.16, 0.26], "O55": [5.86, 9.32, 11.59], "O56": [7.14, 8.13, 5.43], "O57": [6.97, 11.96, 11.39], "O58": [2.97, 5.57, 8.55], "O59": [11.41, 1.43, 10.43], "O60": [11.81, 8.03, 2.08], "O61": [10.42, 8.44, 8.9], "O62": [5.25, 6.39, 10.01], "O63": [7.65, 2.96, 6.9], "O64": [6.16, 10.44, 9.09], "O65": [4.88, 11.04, 4.17], "O66": [0.99, 5.97, 0.82], "O67": [6.55, 1.58, 4.04], "O68": [5.6, 1.16, 9.27], "O69": [3.53, 10.83, 10.68], "O70": [0.2, 6.82, 10.7], "O71": [10.42, 4.11, 6.49], "O72": [7.63, 2.86, 1.83], "O73": [0.49, 8.37, 4.62], "O74": [2.22, 3.44, 1.09], "O75": [8.57, 6.8, 10.47], "O76": [0.52, 10.03, 7.06], "O77": [4.27, 3.02, 2.95], "O78": [3.05, 8.03, 10.7], "O79": [5.58, 4.02, 5.22], "O80": [4.06, 1.57, 5.38], "O81": [1.22, 7.71, 8.17], "O82": [4.9, 7.24, 0.55], "O83": [5.77, 9.34, 2.24], "O84": [9.91, 8.88, 6.08], "O85": [9.36, 2.65, 11.87], "O86": [0.59, 2.75, 8.27], "O87": [3.69, 11.22, 1.59], "O88": [1.74, 0.5, 0.17], "O89": [1.66, 3.67, 3.96], "O90": [2.48, 11.26, 5.71], "O91": [5.43, 4.32, 8.06], "O92": [10.85, 11.23, 4.78], "O93": [9.81, 1.43, 6.62], "O94": [7.74, 8.15, 8.17], "O95": [8.78, 1.07, 9.45], "O96": [2.99, 9.04, 3.05], "O97": [2.46, 6.46, 3.79], "O98": [8.94, 3.17, 4.34], "O99": [7.73, 7.87, 0.89], "O100": [10.05, 10.32, 2.1], "O101": [0.96, 9.63, 10.01], "O102": [9.92, 3.64, 9.26], "O103": [11.85, 5.51, 8.38], "O104": [7.47, 12.08, 7.09], "O105": [0.98, 3.76, 10.89], "O106": [3.17, 9.77, 8.22], "O107": [11.57, 5.76, 3.92], "O108": [6.6, 2.77, 11.36], "Na109": [3.49, 3.22, 8.72]}}, "gap_in_hse06_ev": 5.14, "gap_in_r2scan_ev": 3.87, "levels": [{"charges": "+1/0", "above_valence_edge_in_hse06_ev": null, "below_conduction_edge_in_hse06_ev": null, "notes_on_hse06": ["Here there is no value, as a carrier is spread over the cell at charge 0."]}], "states_in_hse06": [{"charge": "+1", "unpaired_electrons": 0, "lowest_of_the_charges_tried_at_fermi_levels": "throughout the gap", "formation_energy_in_r2scan_ev": -5.2, "correction_included_in_hse06_ev": 0.39, "bonds_of_the_added_Na": "O at 2.44, O at 2.46, O at 2.50, O at 2.63 Å", "unpaired_electrons_tried_in_either_method": [0], "starts": {"HSE06": 1, "r²SCAN": 6}, "largest_force_ev_per_angstrom": 0.027, "relaxed_positions_of_atoms_that_moved_over_0.15_angstrom": {"O45": [2.41, 1.4, 9.96], "O47": [4.67, 12.0, 7.11], "O65": [4.92, 10.96, 4.32], "O87": [3.71, 11.3, 1.74], "O91": [5.32, 4.25, 7.94], "Na109": [3.79, 2.29, 8.13]}}, {"charge": "0", "unpaired_electrons": 1, "carriers": "some spread over the cell", "bonds_of_the_added_Na": "O at 2.46, O at 2.47, O at 2.48, O at 2.63 Å", "atoms_with_most_spin": [{"atom": "Ge6", "spin": 0.02, "from_the_added_atom_angstrom": 8.1, "bonds": "O at 1.74, O at 1.74, O at 1.77, O at 1.79 Å"}], "unpaired_electrons_tried_in_either_method": [1], "starts": {"HSE06": 2, "r²SCAN": 22}, "largest_force_ev_per_angstrom": 0.019, "relaxed_positions_of_atoms_that_moved_over_0.15_angstrom": {"O45": [2.41, 1.4, 9.93], "O47": [4.66, 11.99, 7.1], "O91": [5.31, 4.24, 7.94], "Na109": [3.79, 2.29, 8.09]}}]}